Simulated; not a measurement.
{"formula": "La2Hf2O7", "space_group": "Fd-3m", "property": "point defect", "of": {"defect": "N on O's site", "site": ["O", "8a", 0.125, 0.125, 0.125]}, "method": {"name": "HSE06 supercell at one k-point, with the atoms held where r²SCAN left them after a search in PBEsol, and corrected for its size", "program": "VASP 6.6.1, with our DFT code for the band gap and the permittivities, and pydefect 0.10.1 for the correction", "known_error": "Only two deep acceptors' levels were checked, which were 0.06 and 0.13 eV deeper than measured."}, "notes": ["Only the nearest neighbours are listed, so longer bonds may be left out.", "The remaining notes are on the crystal's structure and ground state.", "The gap in r²SCAN is typically 20 to 30% too narrow, by our tests."], "caution": "Some of these results are doubtful; see the notes after them.", "values": {"host_band_gap_eV": 5.98, "stable_charges": null, "transition_levels": [{"charges": "+3/+2", "above_valence_band_eV": 0.48, "below_conduction_band_eV": 5.51}, {"charges": "+2/-1", "above_valence_band_eV": null, "below_conduction_band_eV": null}]}, "structure": {"origin_choice": 2, "cell": {"a": 10.773}, "sites": [["La", "16c", 0, 0, 0], ["Hf", "16d", 0.5, 0.5, 0.5], ["O", "8a", 0.125, 0.125, 0.125], ["O", "48f", 0.42, 0.125, 0.125]], "relaxed_in": "r²SCAN", "starting_structure": "a calculated one from the Materials Project"}, "ground_state": {"method": "r²SCAN", "program": "our DFT code", "energy_above_hull_meV_per_atom": 0, "magnetic_order": "none"}, "notes_on_the_results": {"notes": ["Charges from +3 to −1 were calculated, in a supercell of 88 atoms whose images lie 10.8 Å apart. There, at one mean-value k-point, away from Γ, VASP relaxed 19 defect structures with PBEsol, and then, with r²SCAN, the best at each charge that the defect held. A relaxation stops, often at its first step in the second functional, once it is predicted to gain under 4 meV more in the first or 8 meV in the second, and that gain is counted. One that runs out of steps may have up to 50 meV left. The size correction (after Kumagai and Oba) uses a static permittivity of 27. Of two sites it is on the one that is lowest at a charge of −1, by 0.04 eV in PBEsol. Its other charges were started only there, and on another site its levels may differ.", "VASP then ran HSE06 on five of the defect's structures and on the perfect cell, with the atoms held. Those are the states that were stable in r²SCAN or might become so, and the hybrid hasn't tested any other charge. The valence-band top is the perfect cell's highest level, moved by r²SCAN's step from its k-point to the true top, and the gap of 6.0 eV is HSE06's by our DFT code. These values leave out spin–orbit coupling, which narrows the ground state's gap by 0.06 eV.", "The study in r²SCAN has these doubts. The closed shell at a charge of +1 came out unstable beside a stable open one, from whose structure it wasn't started. So a lower form or spin of it may have been missed, and its energy and levels aren't settled. The hybrid ran only on its structures, so a level beside a charge of +1 isn't settled here either.", "As the Fermi level rises through the gap, the defect's charge seems to go from +3 to +2, then −1. (+3/+2) lies 0.48 eV above the valence-band top and 5.51 eV below the conduction-band bottom. (+2/−1) isn't settled, and came out 1.58 eV above the valence-band top and 4.40 eV below the conduction-band bottom. It takes more than one electron at once, but there the charge +1 lies 0.09 eV higher and 0 lies 0.00 eV higher, so near that a negative U isn't shown.", "Counting from the valence-band top, the study from r²SCAN's energies, in the same gap, has (+3/+2) at 0.67 eV; (+2/0) at 1.42 eV; (0/−1) at 1.56 eV. Not all of that study's levels are settled.", "At a charge of −1, it has 4 La at 2.29 Å, where O had 4 La at 2.33 Å. At a charge of +2, with one unpaired electron and 88% of the atoms' spin on one N and one O, it has 1 O at 1.35 Å and 4 La at 2.38 to 2.48 Å, where O had 4 La at 2.33 Å, and one O atom has moved 2.1 Å towards the defect's site. At a charge of +3, it has 1 O at 1.27 Å and 2 La at 2.48 Å, where O had 4 La at 2.33 Å (of which 2 La are now 2.57 Å away), and lies 0.3 Å off the site, and one O atom has moved 1.6 Å towards the defect's site.", "At a charge of +3, HSE06 leaves a force of 2.1 eV/Å, net of any in the perfect cell, on an atom, so that state might gain up to some tenths of an eV by relaxing.", "Much of the conduction-band bottom lies on La, whose 4f levels r²SCAN misplaces, so the defect's levels are less sure than usual.", "In the study in r²SCAN, the last hole at a charge of +3 is bound hardly more deeply, if at all, than one that traps itself in the perfect crystal, which gains 0.57 eV with its self-interaction avoided. So it may belong or pass to the host, and that charge may not be stable. HSE06 often makes so wide a gap too narrow, by a few tenths of an eV or, in the widest, by over 2 eV, so levels may lie further from one edge or both than is given, and one just inside the true gap may be missed.", "The remaining notes are on the crystal's structure and ground state.", "Learned potentials relaxed some other structures of this formula and put them higher, and DFT didn't calculate them, so one may still be lower."]}, "run_times": {"this_property": ["Our DFT code, HSE06 single point with band energies (22 atoms, 16 k-points, bands at 1 k-point): 55 s on 16 vCPUs (AMD EPYC).", "Our DFT code, r²SCAN single point with band energies (22 atoms, 4×4×4 k-mesh, bands at 4 k-points): 9 s on 4 vCPUs (AMD EPYC).", "Our DFT code, r²SCAN DFPT Γ-point phonons, permittivity and Born charges with their ground state (22 atoms, 3×3×3 k-mesh, further k-points of its own for the field's response): 45 s on 16 vCPUs (AMD EPYC).", "pydefect, finite-size charge corrections, 24 runs: 2 to 3 s each on 4 vCPUs, summing to 61 s.", "Its runs, timed or not, include those on the perfect crystal, and the semilocal search for the defect's structures."]}}